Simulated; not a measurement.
{"formula": "Au3InSb2", "space_group": "I4/mmm", "property": "optical response and colour of a metal", "method": {"name": "r²SCAN", "program": "dft", "known_error": "In our tests on 21 metals, its reflectance near 633 nm missed the measured one by 4 percentage points in the median, but by 19 to 28 in copper, TiN and AuAl₂, and in an earlier test by 38 in VN."}, "notes": ["The spectrum is that of independent particles, without local fields or spin–orbit coupling. The free electrons' damping isn't calculated, but taken as 0.1 eV. The transitions between bands are smeared by 0.1 eV, and their lifetimes, which would smooth peaks and dips, are left out.", "A reflectance is a flat surface's at normal incidence, and the colour is that of its mirror reflection in daylight. They and ε are means over polarisations. The film is free-standing and has that mean ε, and the sunlight is AM1.5G. The sphere is far smaller than the wavelength, and a value for a range is a mean over photon energy.", "r²SCAN puts the filled d bands of Au too high, so any transitions from them begin too low, in a true metal by some tenths of an eV.", "The lowest plasmon is taken as the first energy at which ε₁ rises through zero with an ε₂ under 2, or under 5 if that zero is sharp. The strongest peak of energy loss can lie far higher. Over 8 eV ε₁ often grazes zero, so the plasmon can be many eV wide, and another zero could have counted. Its energy hasn't been tested against measurement."], "values": {"unscreened_plasma_energy_of_free_electrons_eV": 7.42, "least_unscreened_plasma_energy_over_polarisations_eV": 3.64, "polarisation_of_plasmon_and_onset": "across c", "lowest_plasmon_eV": 10.08, "interband_onset_eV": null, "reflectance_percent": {"450 nm": 81, "550 nm": 83, "633 nm": 82, "650 nm": 81}, "permittivity_at_633_nm": {"ε1": -34, "ε2": 32}, "interband_ε2": {"0.5 eV": 93, "0.75 eV": 59, "1 eV": 40, "1.25 eV": 34, "1.5 eV": 34, "2 eV": 28, "3 eV": 7.0, "5 eV": 3.7}, "plasmonic_quality_−ε1/ε2_at_633_nm": 1.1, "colour_CIELAB": {"L*": 93, "a*": 0, "b*": 1, "C*": 1}, "sunlight_absorbed_by_an_opaque_piece_percent": 19, "daylight_through_a_10_nm_film_percent": 14, "width_of_hyperbolic_range_eV": 0.0, "absorption_of_a_small_sphere_in_water_um2_per_um3": {"400 to 700 nm": 7.7, "700 to 1350 nm": 2.1}, "mean_interband_ε2_from_800_to_2500_nm": 48}, "structure": {"cell": {"a": 3.979, "c": 17.599}, "sites": [["Au", "2a", 0, 0, 0], ["Au", "4e", 0, 0, 0.3291], ["In", "2b", 0, 0, 0.5], ["Sb", "4e", 0, 0, 0.1555]], "relaxed_in": "r²SCAN", "starting_structure": "a calculated one from the Alexandria database"}, "ground_state": {"method": "r²SCAN", "program": "dft", "energy_above_hull_meV_per_atom": 30, "magnetic_order": "none"}, "notes_on_the_results": {"notes": ["The free electrons' plasma energy is 7.42 eV (8.7 across c and 3.6 along c). The plasmon is given for light polarised across c, where the crystal conducts best. With the transitions between bands, the lowest plasmon lies at 10.08 eV, where that polarisation's ε₁ rises through zero and ε₂, with the free electrons' part, is 1.4.", "Up to 8 eV, the mean ε₂ of the transitions between bands has a local peak of 46 at 1.8 eV. For light polarised across c, the ε₂ of the transitions between bands is already over 1 at 0.3 eV, the lowest energy that is looked at, so no onset is given. A clear window, in which it stays under 1 just above the plasmon, is looked for only where the plasmon lies under 5 eV.", "The absorption of a small sphere of it in water has no strong, clear peak between 0.5 and 5 eV, but rises to 143 μm² per μm³ by 5 eV. The sphere's plasmon needs ε₁ near −3.5 and a small ε₂.", "From 0.99 eV to 1.73 eV, ε₁ is negative for one polarisation and positive for another, and that is the widest of several such stretches. But to count as hyperbolic it has to be larger in size than ε₂ in both, and no such range is 0.05 eV wide. Within that stretch it comes nearest at 1.56 eV, where ε is −33 + 28i across c and 20 + 54i along c."]}, "run_times": {"this_property": ["r²SCAN single point with independent-particle optics (6 atoms, 512 k-points, 94 bands, k·p interpolation between the k-points): 86 s on 4 vCPUs (AMD EPYC)."]}}